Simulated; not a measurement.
{"formula": "CaNi", "space_group": "Pnma", "property": "Bader charges", "method": {"name": "r²SCAN, with Bader's analysis of the density", "program": "our DFT code", "known_error": "In our tests on over 100 crystals, our DFT code's and VASP's mean charges of an element differed by 0.01 e in the median, and by about 0.3 e at most, in perchlorates, where our DFT code's match a calculation with all the electrons."}, "notes": ["A Bader charge is not an oxidation state: in a salt it's usually smaller, and in an alloy it also counts how the atoms share the space.", "Our own script averages the atoms' charges, and gives any maximum of the density on a bond between two like atoms of a non-metal or metalloid to those atoms.", "Electrons between the atoms, as in an electride, count as an atom's unless the density has a maximum there."], "values": {"mean_charges_e": {"Ca": 1.28, "Ni": -1.28}, "mean_basin_volumes_Å3": {"Ca": 15.8, "Ni": 27.9}}, "structure": {"cell": {"a": 7.799, "b": 4.061, "c": 5.522}, "sites": [["Ca", "4c", 0.1789, 0.25, 0.1078], ["Ni", "4c", 0.0214, 0.25, 0.5776]], "relaxed_in": "r²SCAN", "starting_structure": "a calculated one from the Alexandria database"}, "ground_state": {"method": "r²SCAN", "program": "our DFT code", "energy_above_hull_meV_per_atom": 44, "magnetic_order": "none"}, "notes_on_the_results": {"notes": ["The remaining notes are on the crystal's structure and ground state.", "The crystal lies 44 meV per atom above another structure of this formula, one from Alexandria in space group R-3m."]}, "run_times": {"this_property": ["Our DFT code, r²SCAN single point with Bader charges (8 atoms, 504 k-points): 42 s on 4 vCPUs (Intel Xeon)."]}}